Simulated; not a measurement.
{"formula": "Ru2Ir3", "space_group": "P2_1/m", "property": "Mössbauer parameters", "of": {"nucleus": "193Ir"}, "method": {"name": "r²SCAN", "program": "dft", "known_error": "These runs use's own PAW data, which differ from the ground state's."}, "notes": ["Spin–orbit coupling is left out, which can move the gradients at and beside Ir. In our tests it moved some heavy elements' by next to nothing, and Bi's in Bi₂Se₃ by over half."], "caution": "Some of these results are doubtful; see the notes after them.", "values": {"sites": {"Ir1": {"isomer_shift_mm_per_s": 0.25, "quadrupole_splitting_mm_per_s": -0.11}, "Ir2": {"isomer_shift_mm_per_s": 0.62, "quadrupole_splitting_mm_per_s": 0.15, "Vzz_1e21_V_per_m2": 0.98, "asymmetry": 0.32, "Vzz_axis": "along c"}, "Ir3": {"isomer_shift_mm_per_s": 0.32, "quadrupole_splitting_mm_per_s": 0.21, "Vzz_1e21_V_per_m2": 1.31, "asymmetry": 0.4, "Vzz_axis": "at 54° to its shortest bond (to Ir)"}}, "mean_isomer_shift_mm_per_s": 0.4}, "structure": {"cell": {"a": 4.72, "b": 4.329, "c": 7.217, "beta": 109.13}, "sites": [["Ru", "2e", 0.1655, 0.25, 0.5002], ["Ru", "2e", 0.7654, 0.25, 0.6966], ["Ir", "2e", 0.3661, 0.25, 0.8973], ["Ir", "2e", 0.5672, 0.25, 0.3038], ["Ir", "2e", 0.9687, 0.25, 0.1016]], "relaxed_in": "r²SCAN", "starting_structure": "a calculated one from the Alexandria database"}, "ground_state": {"method": "r²SCAN", "program": "dft", "energy_above_hull_meV_per_atom": 29, "magnetic_order": "none"}, "notes_on_the_results": {"notes": ["The parameters are for atoms at rest. Velocities are for the γ ray of 73 keV. The splitting has the sign of eQVzz, for the ground level's tabulated quadrupole moment Q of +751 mb (Stone, IAEA, INDC(NDS)-0833, 2021). A site's number counts its element's sites in the structure's order.", "At Ir1, a coarser mesh of k-points changes the quadrupole splitting by 0.03 mm/s.", "So its gradient, in 10²¹ V/m², isn't given as a value: Vzz = −0.74 along c and η = 0.05.", "At Ir2, a coarser mesh of k-points changes the quadrupole splitting by 0.02 mm/s.", "At Ir3, a coarser mesh of k-points changes the quadrupole splitting by 0.03 mm/s.", "By Löwdin's projections in the DFT code, Ir1's d orbitals hold 7.84 electrons, and dxy + dx²−y² − (dxz + dyz)/2 − dz² is −0.04, with z along the axis of Vzz; Ir2's d orbitals hold 7.81 electrons, and dxy + dx²−y² − (dxz + dyz)/2 − dz² is −0.02, with z along the axis of Vzz; Ir3's d orbitals hold 7.84 electrons, and dxy + dx²−y² − (dxz + dyz)/2 − dz² is −0.01, with z along the axis of Vzz. These counts move charge from anions to cations, so they compare only between sites with like neighbours, and to about 0.03 electron. A positive imbalance makes Vzz more positive, but uneven p orbitals, which aren't counted, often outweigh it.", "The isomer shift is against Ir metal, from the density at the nucleus by a straight line that is fitted to the measured shifts of 7 sites. So few sites make the known error itself unsure, and five of them are complex ions, which we calculated in salts of our own choice.", "The remaining notes are on the crystal's structure and ground state.", "Another structure of this formula, one from Alexandria in space group C2/c, lies 12 meV per atom below the crystal."]}, "run_times": {"this_property": ["r²SCAN single point with electric field gradients (10 atoms, 2,808 k-points): 41 s on 16 vCPUs (Intel Xeon).", "r²SCAN single point with electric field gradients on a coarser k-mesh as a check (10 atoms, 1,350 k-points): 83 s on 4 vCPUs (Intel Xeon).", "r²SCAN single point (10 atoms, 640 k-points): 11 s on 16 vCPUs (AMD EPYC).", "Together these used 19 vCPU-minutes."]}}